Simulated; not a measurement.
{"material": "amorphous Si₆₀Y₂₉Al₁₁ oxide", "family": "silicate glasses and oxynitrides", "design": {"base": "Si", "second": "Al", "second_percent": 11, "third": "Y", "third_percent": 29, "fourth": null, "fourth_percent": 0, "nitrogen": 0}, "nominal_atomic_percent": {"Al": 3.93, "O": 64.29, "Si": 21.43, "Y": 10.36}, "method": "One cell of this glass, which learned potentials quenched from the melt and DFT then relaxed. One cell's values scatter about the glass's. Springs kept the hot anions from pairing. So fast a quench leaves more disorder than a real glass has, and the composition may really crystallise or unmix. VASP then calculated the cells in r²SCAN+rVV10 at one k-point, without spin. A cell counts as relaxed if no force is over 0.15 eV/Å. A learned potential proposes how the ions follow a strain or a field, and directions in which it slides are pinned. That can leave one cell's modulus a fifth too high. The moduli are Voigt's averages, an upper bound. Neighbours are counted within 1.32 times the cation's usual distance to its three nearest anions, and their means are over the cations. The mean bond length averages each kind of bond's median. The formation energy is from the elements' crystals and molecules, whose runs had their own cutoff and k-meshes, with no correction. The electrons' responses are plain r²SCAN's. The spectrum is of independent electrons on a finer mesh, with the empty bands raised by HSE06's shift. Tauc's line is fitted where α is 30,000 to 200,000 per cm, and no gap is given where it ends well below the cells' lowest transitions. The index is at 633 nm, from ε∞ in a finite field, with that spectrum's dispersion.", "check_against_measurements": {"summary": "Against measurements on dense films and bulk glasses of oxides and oxynitrides, this method's mean error, and its root-mean-square error in a change, were: density 1% low and 5% (45 cases); Young's modulus 18% low and 21% (29 cases); index 1% high and 3% (34 cases); dielectric constant κ 3% low and 37% (76 cases); Tauc gap 13% low and 23% (31 cases, and 1 with no value). Over amorphous materials of all sorts, they were 1% high and 2% for 50 bond lengths, and 1% high and 13% for 53 coordination numbers. No formation energy or thermal conductivity was compared.", "properties": {"density": {"bar": "met", "least_change_taken_as_resolved": "12%"}, "Young's modulus": {"bar": "missed, with an error in a change of 21% (23% among films), against a bar of 11% and 64% for predicting no change", "least_change_taken_as_resolved": "26%"}, "refractive index": {"bar": "missed, with an error in a change of 4.1% among films, against a bar of 3.5% and 19% for predicting no change", "least_change_taken_as_resolved": "7%"}, "dielectric constant κ": {"bar": "missed, with an error in a change of 37% (45% among films), against a bar of 15% and 90% for predicting no change", "least_change_taken_as_resolved": "57%"}, "Tauc gap": {"bar": "missed, with an error in a change of 23%, against a bar of 9% and 39% for predicting no change", "least_change_taken_as_resolved": "26%"}, "mean bond length": {"bar": "missed, with an error in a change of 2.7% among films, against a bar of 2% and 22% for predicting no change", "least_change_taken_as_resolved": "4%"}, "mean coordination number": {"bar": "missed, with an error in a change of 13% (15% among films), against a bar of 10% and 69% for predicting no change", "least_change_taken_as_resolved": "17%"}}}, "atoms_in_the_cell": {"Al": 4, "O": 63, "Si": 21, "Y": 10}, "density_g_per_cm3": 3.402, "mean_coordination": 4.829, "mean_bond_length_angstrom": 1.927, "formation_energy_ev_per_atom": -3.246, "static_dielectric_constant": 9.983, "refractive_index": 1.677, "tauc_gap_ev": 6.401, "electronic_dielectric_constant": 2.769, "hse06_gap_between_levels_at_gamma_ev": 6.104, "failures": ["It gave no elastic constants. They came out unstable, which this method's noise can cause."], "structure_from_the_learned_potential": {"cubic_cell_side_angstrom": 10.852, "positions_angstrom": {"Al": [[8.778, 1.925, 9.17], [6.934, 3.311, 4.505], [2.699, 8.311, 8.54], [6.412, 3.751, 7.779]], "O": [[5.447, 0.434, 7.1], [4.386, 1.572, 3.092], [3.206, 9.63, 7.471], [2.854, 6.421, 0.472], [2.899, 1.296, 6.986], [10.455, 7.87, 3.124], [5.876, 8.028, 8.171], [10.209, 2.938, 9.148], [10.061, 3.301, 6.044], [6.7, 3.794, 9.509], [8.866, 7.046, 0.057], [7.192, 7.166, 5.895], [8.627, 1.804, 0.146], [1.292, 7.938, 7.598], [2.374, 8.697, 10.192], [4.187, 1.507, 9.21], [8.529, 3.89, 3.861], [6.064, 6.375, 10.027], [5.782, 9.284, 4.192], [1.787, 6.55, 3.809], [10.635, 10.739, 0.138], [7.913, 8.65, 3.063], [2.617, 3.982, 4.495], [5.626, 8.486, 1.604], [4.64, 4.571, 0.244], [7.572, 10.255, 6.213], [0.85, 10.71, 6.324], [1.94, 4.026, 8.545], [9.184, 0.12, 2.144], [0.415, 7.376, 0.548], [9.281, 5.766, 5.563], [9.476, 8.011, 7.219], [7.209, 4.79, 1.031], [8.151, 5.86, 8.056], [1.394, 9.112, 4.486], [4.037, 5.64, 2.651], [5.407, 5.314, 7.727], [4.776, 10.425, 10.832], [7.464, 1.941, 7.881], [10.336, 8.897, 9.365], [5.324, 1.997, 0.664], [9.381, 0.34, 8.713], [6.372, 0.058, 1.98], [4.876, 2.986, 7.174], [10.786, 2.253, 1.431], [0.106, 4.594, 3.846], [3.626, 6.835, 8.424], [9.819, 10.207, 4.637], [7.414, 9.422, 10.811], [2.706, 1.464, 0.502], [4.335, 6.482, 5.292], [2.053, 8.484, 2.043], [7.051, 1.719, 5.329], [7.265, 4.276, 6.232], [10.64, 6.377, 9.056], [1.114, 0.862, 3.842], [10.423, 4.809, 0.37], [1.304, 5.401, 6.146], [2.341, 4.022, 1.384], [1.262, 0.06, 8.794], [6.98, 2.299, 2.866], [5.53, 4.276, 4.285], [6.191, 6.705, 3.444]], "Si": [[9.82, 1.037, 0.997], [2.023, 7.779, 0.585], [6.196, 4.804, 10.669], [4.975, 5.733, 3.968], [4.163, 1.114, 10.765], [5.686, 1.584, 2.184], [5.216, 6.615, 8.65], [4.364, 1.528, 7.627], [6.059, 9.815, 0.764], [7.006, 0.828, 6.708], [10.276, 6.29, 10.685], [0.566, 10.531, 4.735], [1.217, 7.979, 3.357], [10.714, 7.805, 8.188], [3.493, 5.143, 1.237], [2.057, 10.809, 7.349], [7.851, 5.804, 6.487], [10.648, 10.508, 9.357], [9.727, 4.29, 4.866], [1.502, 5.138, 4.552], [6.303, 8.247, 3.054]], "Y": [[5.271, 8.447, 6.078], [3.335, 4.747, 6.894], [2.378, 2.295, 2.901], [8.86, 3.713, 1.613], [7.769, 0.091, 3.889], [9.402, 8.824, 1.375], [9.134, 8.137, 5.042], [7.873, 7.903, 9.088], [10.81, 4.431, 7.716], [1.285, 3.093, 10.473]]}}, "structure_relaxed_by_dft": {"cubic_cell_side_angstrom": 10.819, "positions_angstrom": {"Al": [[8.701, 1.925, 9.174], [6.892, 3.27, 4.498], [2.733, 8.33, 8.536], [6.387, 3.737, 7.778]], "O": [[5.364, 0.457, 7.079], [4.347, 1.527, 3.081], [3.191, 9.685, 7.496], [2.892, 6.441, 0.483], [2.83, 1.358, 6.937], [10.407, 7.82, 3.079], [5.887, 8.038, 8.171], [10.17, 2.887, 9.115], [10.049, 3.24, 5.995], [6.732, 3.785, 9.501], [8.873, 7.022, 0.006], [7.182, 7.141, 5.898], [8.594, 1.814, 0.18], [1.371, 7.92, 7.546], [2.387, 8.727, 10.177], [4.092, 1.54, 9.181], [8.477, 3.859, 3.849], [6.107, 6.373, 10.015], [5.749, 9.256, 4.14], [1.777, 6.517, 3.776], [10.564, 10.685, 0.142], [7.881, 8.611, 3.023], [2.602, 3.945, 4.444], [5.602, 8.432, 1.559], [4.674, 4.578, 0.26], [7.442, 10.156, 6.245], [0.795, 10.679, 6.341], [1.939, 4.034, 8.518], [9.155, 0.112, 2.167], [0.446, 7.367, 0.53], [9.25, 5.717, 5.529], [9.514, 7.968, 7.134], [7.242, 4.796, 1.063], [8.191, 5.83, 8.038], [1.311, 9.044, 4.523], [4.027, 5.627, 2.661], [5.426, 5.322, 7.731], [4.778, 10.382, 10.735], [7.392, 1.921, 7.885], [10.348, 8.873, 9.284], [5.288, 1.983, 0.652], [9.278, 0.321, 8.714], [6.345, 0.039, 1.943], [4.84, 3.017, 7.168], [10.781, 2.232, 1.439], [0.086, 4.565, 3.791], [3.643, 6.841, 8.44], [9.728, 10.162, 4.658], [7.415, 9.386, 10.75], [2.677, 1.407, 0.528], [4.323, 6.486, 5.3], [2.052, 8.496, 2.061], [7.025, 1.688, 5.335], [7.246, 4.24, 6.236], [10.671, 6.361, 8.99], [1.075, 0.821, 3.839], [10.442, 4.793, 0.331], [1.275, 5.372, 6.101], [2.357, 4.006, 1.347], [1.222, 0.162, 8.791], [6.929, 2.26, 2.884], [5.497, 4.255, 4.317], [6.186, 6.667, 3.444]], "Si": [[9.786, 1.03, 1.021], [2.045, 7.792, 0.597], [6.232, 4.808, 10.661], [4.955, 5.715, 3.984], [4.128, 1.091, 10.724], [5.648, 1.558, 2.173], [5.233, 6.622, 8.658], [4.293, 1.567, 7.598], [6.048, 9.767, 0.725], [6.938, 0.806, 6.713], [10.292, 6.277, 10.613], [0.508, 10.482, 4.752], [1.198, 7.946, 3.347], [10.749, 7.781, 8.11], [3.502, 5.139, 1.234], [2.016, 0.012, 7.347], [7.836, 5.767, 6.478], [10.586, 10.494, 9.324], [9.692, 4.245, 4.835], [1.492, 5.1, 4.506], [6.276, 8.202, 3.018]], "Y": [[5.306, 8.492, 6.074], [3.322, 4.797, 6.898], [2.338, 2.245, 2.868], [8.917, 3.738, 1.626], [7.714, 0.073, 3.871], [9.366, 8.795, 1.337], [9.11, 8.067, 4.979], [7.91, 7.907, 9.009], [10.758, 4.38, 7.683], [1.308, 3.055, 10.411]]}}, "run_times": ["melt and quench on the learned potential PET-MAD-S 1.6 (with VASP's single points, to correct its pressure), 6 runs (98 to 101 atoms): 3,099 to 5,211 s each on 4 vCPUs (AMD EPYC).", "r²SCAN+rVV10 relaxation in VASP, 6 runs (98 to 101 atoms): 195 to 1,342 s each on 16 vCPUs (AMD EPYC, Intel Xeon).", "r²SCAN response to a field in VASP, 4 runs (98 atoms): 583 to 1,963 s each on 16 vCPUs (AMD EPYC).", "r²SCAN+rVV10 force constants in VASP, 4 runs (98 atoms): 393 to 601 s each on 16 vCPUs (AMD EPYC, Intel Xeon).", "r²SCAN+rVV10 elastic constants in VASP, 5 runs (98 to 101 atoms): 497 to 1,407 s each on 16 vCPUs (AMD EPYC, Intel Xeon).", "HSE06 levels in VASP, 4 runs (98 atoms): 115 to 261 s each on 16 vCPUs (AMD EPYC, Intel Xeon).", "r²SCAN optical spectrum in VASP, 4 runs (98 atoms): 328 to 771 s each on 16 vCPUs (AMD EPYC, Intel Xeon).", "r²SCAN+rVV10 elastic constants in VASP, with no result: 593 s on 16 vCPUs (AMD EPYC)."]}